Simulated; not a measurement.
{"pair": "B–K", "atomic_numbers": [5, 19], "series": ["Short-range repulsion between B and another atom", "Short-range repulsion between K and another atom"], "about": "The energy of two neutral atoms as they're pushed together, over that of the separate atoms in the same method. It sets how an ion scatters and slows in plasma etching, sputtering and implantation. Each value is that of the lowest electronic state found with the nuclei at rest. A real collision can be too fast to stay in that state, and can eject electrons, and in a solid the neighbours change the last few eV.", "method": "All-electron calculations in PySCF, spin-unrestricted, with scalar relativity (spin-free X2C), Gaussian nuclei, density fitting and no spin–orbit coupling. The basis is Dyall's uncontracted all-electron triple-zeta one, to which we added even-tempered diffuse functions, and d and f functions in its gaps. It has no counterpoise correction. Of the functionals, r²SCAN is the main one, and only ωB97M-V has a term for dispersion.", "search": "At each distance r²SCAN searched the spins and the numbers of filled σ, π, δ and φ orbitals, in the like double-zeta basis, with real orbitals and the symmetry C2v. It moved one electron at a time, tried the neighbouring distances' configurations and orbitals, and tried opposite spins on the two atoms. The other methods ranked up to twelve of its configurations within 2 eV of its lowest, in that basis. Its own lowest few and each of theirs were then run in the triple-zeta basis, where each method gives its lowest. They all start from r²SCAN's orbitals, so they can miss a state that it puts higher or lacks, as where Hartree–Fock would part the two spins further, or slide into another of the same symmetry. No solution's stability was tested, so one may be a saddle point, and too high. For each free atom, up to eight within 2 eV were run in every method. A d-block atom was also run from every high-spin filling of its s and d orbitals, and of their hybrids. Under about 100 eV, Hartree–Fock then made a like search of its own for the pair, and gives the lower of its two results. MP2 and CCSD(T) weren't run on that search's states.", "correlated_methods": "CCSD(T) is unrestricted MP2 in the triple-zeta basis, plus the difference between CCSD(T) and MP2 in the double-zeta one, without its highest empty orbitals. For the pair it's the lowest over the configurations that are lowest in r²SCAN, ωB97M-V or MP2. A run with an amplitude over 0.6 has broken down, and isn't counted, for the pair or for an atom. CCSD(T) also needs the same Hartree–Fock determinant in both bases. So under 100 eV it isn't given where a jump in the difference between their MP2 correlation energies suggests otherwise, as at about 0.2% of points. MP2 and CCSD(T) correlate all 24 electrons.", "formulas": "ZBL, Kr–C and Molière aren't calculations of this pair. They're the general screened Coulomb formulas that simulators of sputtering and implantation use, with the last two on Firsov's screening length, as in SDTrimSP's manual (Mutzke et al., report IPP 2019-02).", "numerical_checks": "A sample of 89 pairs was searched again, about twice as widely. Atoms with open d shells are the hardest to search, and there is one such atom in 39 of those pairs, and two in 14. Of the sample's 1845 distances, the second search was over 0.05 eV lower at 5 (at worst by 0.08 eV, for Mg–La at 2.2 Å, or 4% of its energy of 2.11 eV), and the first at 4 (at worst by 0.12 eV, for Br–Zr at 2 Å, or 7.1% of its energy of -1.67 eV). At 24 test geometries of 12 pairs, a much finer grid, exact integrals on the same density, and dropping fewer nearly dependent functions each moved r²SCAN's repulsion by at most 0.004 eV, and at most 0.7%.", "lab_check": "This sort of pair hasn't been checked against measurements, which we have only for pairs of noble gases. Pairs of noble gases missed our check against 26 curves of 14 pairs, which were fitted to the scattering of fast beams between 1954 and 1974, and mostly come from one review (Leonas, Sov. Phys. Usp. 15, 266 (1973)). At the middles of those curves, from 0.4 to 78 eV, r²SCAN's closest approach is off by a mean 5.4% (the mark was 5%, the signed mean is +3.7% and the worst 13%), CCSD(T)'s by 5.4% and the ZBL formula's by 9.7%. In its changes between pairs, of a mean 0.61 Å, r²SCAN is off by 21% (the mark was a third), with the right sign in 219 of the 222 over 0.1 Å.", "free_atoms_in_r²SCAN": {"B": {"spin": 1, "highest_filled_level_eV": -4.58}, "K": {"spin": 1, "highest_filled_level_eV": -2.59}}, "energies_eV": [{"distance_Å": 0.07, "r²SCAN": 12160.1, "LDA": 12155.3, "PBE0": 12160.6, "ωB97M-V": 12163.4, "Hartree–Fock": 12167.8, "MP2": 12162.5, "CCSD(T)": 12163.6, "ZBL": 11807.8, "Kr–C": 12241.9, "Molière": 11647.2}, {"distance_Å": 0.1, "r²SCAN": 7204.4, "LDA": 7198.8, "PBE0": 7204.4, "ωB97M-V": 7206.5, "Hartree–Fock": 7212.0, "MP2": 7206.0, "CCSD(T)": 7207.0, "ZBL": 6939.6, "Kr–C": 7225.7, "Molière": 6894.2}, {"distance_Å": 0.125, "r²SCAN": 5078.9, "LDA": 5072.2, "PBE0": 5078.3, "ωB97M-V": 5080.1, "Hartree–Fock": 5086.7, "MP2": 5079.8, "CCSD(T)": 5080.8, "ZBL": 4852.0, "Kr–C": 5069.4, "Molière": 4846.7}, {"distance_Å": 0.15, "r²SCAN": 3771.9, "LDA": 3764.9, "PBE0": 3771.4, "ωB97M-V": 3773.1, "Hartree–Fock": 3780.0, "MP2": 3773.1, "CCSD(T)": 3774.2, "ZBL": 3559.7, "Kr–C": 3735.8, "Molière": 3576.8}, {"distance_Å": 0.2, "r²SCAN": 2288.3, "LDA": 2281.3, "PBE0": 2288.2, "ωB97M-V": 2289.8, "Hartree–Fock": 2296.6, "MP2": 2290.5, "CCSD(T)": 2291.4, "ZBL": 2102.7, "Kr–C": 2235.1, "Molière": 2146.8}, {"distance_Å": 0.25, "r²SCAN": 1480.5, "LDA": 1474.0, "PBE0": 1480.4, "ωB97M-V": 1481.6, "Hartree–Fock": 1487.8, "MP2": 1482.0, "CCSD(T)": 1483.1, "ZBL": 1345.9, "Kr–C": 1455.1, "Molière": 1407.3}, {"distance_Å": 0.3, "r²SCAN": 993.8, "LDA": 988.2, "PBE0": 993.8, "ωB97M-V": 994.6, "Hartree–Fock": 1000.4, "MP2": 994.8, "CCSD(T)": 995.7, "ZBL": 908.6, "Kr–C": 1000.9, "Molière": 980.3}, {"distance_Å": 0.35, "r²SCAN": 690.2, "LDA": 685.2, "PBE0": 690.3, "ωB97M-V": 691.0, "Hartree–Fock": 696.3, "MP2": 691.0, "CCSD(T)": 691.8, "ZBL": 637.6, "Kr–C": 715.6, "Molière": 713.9}, {"distance_Å": 0.4, "r²SCAN": 496.4, "LDA": 491.8, "PBE0": 496.6, "ωB97M-V": 497.2, "Hartree–Fock": 502.2, "MP2": 497.2, "CCSD(T)": 497.9, "ZBL": 461.1, "Kr–C": 526.5, "Molière": 537.5}, {"distance_Å": 0.45, "r²SCAN": 369.9, "LDA": 365.5, "PBE0": 370.0, "ωB97M-V": 370.6, "Hartree–Fock": 375.2, "MP2": 370.7, "CCSD(T)": 371.4, "ZBL": 341.7, "Kr–C": 396.1, "Molière": 415.2}, {"distance_Å": 0.5, "r²SCAN": 285.1, "LDA": 280.9, "PBE0": 285.2, "ωB97M-V": 285.7, "Hartree–Fock": 289.5, "MP2": 286.0, "CCSD(T)": 286.6, "ZBL": 258.3, "Kr–C": 303.5, "Molière": 327.2}, {"distance_Å": 0.6, "r²SCAN": 180.6, "LDA": 177.7, "PBE0": 180.6, "ωB97M-V": 181.2, "Hartree–Fock": 184.3, "MP2": 181.5, "CCSD(T)": 181.8, "ZBL": 155.0, "Kr–C": 186.0, "Molière": 212.3}, {"distance_Å": 0.7, "r²SCAN": 115.5, "LDA": 113.0, "PBE0": 115.6, "ωB97M-V": 116.0, "Hartree–Fock": 119.1, "MP2": 116.4, "CCSD(T)": 116.7, "ZBL": 97.82, "Kr–C": 119.2, "Molière": 143.4}, {"distance_Å": 0.8, "r²SCAN": 72.48, "LDA": 70.38, "PBE0": 72.53, "ωB97M-V": 72.93, "Hartree–Fock": 75.76, "MP2": 73.31, "CCSD(T)": 73.63, "ZBL": 64.11, "Kr–C": 79.2, "Molière": 99.48}, {"distance_Å": 0.9, "r²SCAN": 45.14, "LDA": 43.4, "PBE0": 45.24, "ωB97M-V": 45.57, "Hartree–Fock": 48.15, "MP2": 45.96, "CCSD(T)": 46.26, "ZBL": 43.27, "Kr–C": 54.13, "Molière": 70.35}, {"distance_Å": 1.0, "r²SCAN": 28.4, "LDA": 26.94, "PBE0": 28.53, "ωB97M-V": 28.82, "Hartree–Fock": 31.15, "MP2": 29.21, "CCSD(T)": 29.47, "ZBL": 29.89, "Kr–C": 37.86, "Molière": 50.46}, {"distance_Å": 1.1, "r²SCAN": 18.27, "LDA": 17.04, "PBE0": 18.42, "ωB97M-V": 18.68, "Hartree–Fock": 20.8, "MP2": 19.07, "CCSD(T)": 19.3, "ZBL": 21.04, "Kr–C": 26.99, "Molière": 36.59}, {"distance_Å": 1.2, "r²SCAN": 12.11, "LDA": 11.08, "PBE0": 12.29, "ωB97M-V": 12.54, "Hartree–Fock": 14.46, "MP2": 12.9, "CCSD(T)": 13.1, "ZBL": 15.06, "Kr–C": 19.54, "Molière": 26.77}, {"distance_Å": 1.3, "r²SCAN": 8.272, "LDA": 7.421, "PBE0": 8.476, "ωB97M-V": 8.736, "Hartree–Fock": 10.48, "MP2": 9.064, "CCSD(T)": 9.243, "ZBL": 10.92, "Kr–C": 14.33, "Molière": 19.72}, {"distance_Å": 1.4, "r²SCAN": 5.772, "LDA": 5.056, "PBE0": 5.996, "ωB97M-V": 6.271, "Hartree–Fock": 7.858, "MP2": 6.566, "CCSD(T)": 6.719, "ZBL": 8.025, "Kr–C": 10.62, "Molière": 14.62}, {"distance_Å": 1.5, "r²SCAN": 4.035, "LDA": 3.422, "PBE0": 4.268, "ωB97M-V": 4.552, "Hartree–Fock": 5.991, "MP2": 4.823, "CCSD(T)": 4.948, "ZBL": 5.963, "Kr–C": 7.946, "Molière": 10.89}, {"distance_Å": 1.6, "r²SCAN": 2.757, "LDA": 2.219, "PBE0": 2.981, "ωB97M-V": 3.259, "Hartree–Fock": 4.557, "MP2": 3.512, "CCSD(T)": 3.608, "ZBL": 4.476, "Kr–C": 5.986, "Molière": 8.152}, {"distance_Å": 1.8, "r²SCAN": 1.009, "LDA": 0.583, "PBE0": 1.195, "ωB97M-V": 1.418, "Hartree–Fock": 2.469, "MP2": 1.636, "CCSD(T)": 1.693, "ZBL": 2.595, "Kr–C": 3.459, "Molière": 4.618}, {"distance_Å": 2.0, "r²SCAN": -0.053, "LDA": -0.376, "PBE0": 0.11, "ωB97M-V": 0.269, "Hartree–Fock": 1.133, "MP2": 0.445, "CCSD(T)": 0.492, "ZBL": 1.556, "Kr–C": 2.034, "Molière": 2.649}, {"distance_Å": 2.2, "r²SCAN": -0.645, "LDA": -0.869, "PBE0": -0.478, "ωB97M-V": -0.369, "Hartree–Fock": 0.361, "MP2": -0.224, "CCSD(T)": -0.176, "ZBL": 0.962, "Kr–C": 1.213, "Molière": 1.535}], "closest_approach": {"about": "The turning point of a head-on collision with that energy in the centre-of-mass frame, by interpolating each method's energies.", "values": [{"energy_eV": 1, "distance_Å": {"r²SCAN": 1.801, "LDA": 1.738, "PBE0": 1.829, "ωB97M-V": 1.862, "Hartree–Fock": 2.026, "MP2": 1.895, "CCSD(T)": 1.904, "ZBL": 2.183, "Kr–C": 2.276, "Molière": 2.359}, "formulas'_errors_in_%_of_r²SCAN's_distance": {"ZBL": 21.2, "Kr–C": 26.3, "Molière": 31.0}, "of_the_methods_but_Hartree–Fock": {"spread_in_%_of_r²SCAN's_distance": 9.2, "against_ZBL": "all stop the atoms closer together"}}, {"energy_eV": 3, "distance_Å": {"r²SCAN": 1.579, "LDA": 1.532, "PBE0": 1.598, "ωB97M-V": 1.623, "Hartree–Fock": 1.74, "MP2": 1.646, "CCSD(T)": 1.654, "ZBL": 1.745, "Kr–C": 1.853, "Molière": 1.955}, "formulas'_errors_in_%_of_r²SCAN's_distance": {"ZBL": 10.5, "Kr–C": 17.4, "Molière": 23.8}, "of_the_methods_but_Hartree–Fock": {"spread_in_%_of_r²SCAN's_distance": 7.7, "against_ZBL": "all stop the atoms closer together"}}, {"energy_eV": 10, "distance_Å": {"r²SCAN": 1.249, "LDA": 1.225, "PBE0": 1.254, "ωB97M-V": 1.262, "Hartree–Fock": 1.316, "MP2": 1.271, "CCSD(T)": 1.277, "ZBL": 1.328, "Kr–C": 1.421, "Molière": 1.529}, "formulas'_errors_in_%_of_r²SCAN's_distance": {"ZBL": 6.3, "Kr–C": 13.7, "Molière": 22.4}, "of_the_methods_but_Hartree–Fock": {"spread_in_%_of_r²SCAN's_distance": 4.1, "against_ZBL": "all stop the atoms closer together"}}, {"energy_eV": 30, "distance_Å": {"r²SCAN": 0.988, "LDA": 0.977, "PBE0": 0.989, "ωB97M-V": 0.991, "Hartree–Fock": 1.009, "MP2": 0.994, "CCSD(T)": 0.996, "ZBL": 0.999, "Kr–C": 1.068, "Molière": 1.163}, "formulas'_errors_in_%_of_r²SCAN's_distance": {"ZBL": 1.1, "Kr–C": 8.1, "Molière": 17.7}, "of_the_methods_but_Hartree–Fock": {"spread_in_%_of_r²SCAN's_distance": 1.9, "against_ZBL": "all stop the atoms closer together"}}, {"energy_eV": 100, "distance_Å": {"r²SCAN": 0.731, "LDA": 0.726, "PBE0": 0.731, "ωB97M-V": 0.732, "Hartree–Fock": 0.739, "MP2": 0.733, "CCSD(T)": 0.734, "ZBL": 0.695, "Kr–C": 0.742, "Molière": 0.799}, "formulas'_errors_in_%_of_r²SCAN's_distance": {"ZBL": -5.0, "Kr–C": 1.5, "Molière": 9.2}, "of_the_methods_but_Hartree–Fock": {"spread_in_%_of_r²SCAN's_distance": 1.0, "against_ZBL": "all stop the atoms farther apart"}}, {"energy_eV": 300, "distance_Å": {"r²SCAN": 0.4898, "LDA": 0.487, "PBE0": 0.4899, "ωB97M-V": 0.4902, "Hartree–Fock": 0.4928, "MP2": 0.4904, "CCSD(T)": 0.4908, "ZBL": 0.4728, "Kr–C": 0.502, "Molière": 0.519}, "formulas'_errors_in_%_of_r²SCAN's_distance": {"ZBL": -3.5, "Kr–C": 2.5, "Molière": 6.0}, "of_the_methods_but_Hartree–Fock": {"spread_in_%_of_r²SCAN's_distance": 0.8, "against_ZBL": "all stop the atoms farther apart"}}, {"energy_eV": 1000, "distance_Å": {"r²SCAN": 0.2992, "LDA": 0.2984, "PBE0": 0.2992, "ωB97M-V": 0.2993, "Hartree–Fock": 0.3001, "MP2": 0.2993, "CCSD(T)": 0.2994, "ZBL": 0.2873, "Kr–C": 0.3001, "Molière": 0.2971}, "formulas'_errors_in_%_of_r²SCAN's_distance": {"ZBL": -4.0, "Kr–C": 0.3, "Molière": -0.7}, "of_the_methods_but_Hartree–Fock": {"spread_in_%_of_r²SCAN's_distance": 0.3, "against_ZBL": "all stop the atoms farther apart"}}, {"energy_eV": 3000, "distance_Å": {"r²SCAN": 0.1717, "LDA": 0.1715, "PBE0": 0.1717, "ωB97M-V": 0.1717, "Hartree–Fock": 0.172, "MP2": 0.1718, "CCSD(T)": 0.1718, "ZBL": 0.1652, "Kr–C": 0.1701, "Molière": 0.166}, "formulas'_errors_in_%_of_r²SCAN's_distance": {"ZBL": -3.8, "Kr–C": -0.9, "Molière": -3.3}, "of_the_methods_but_Hartree–Fock": {"spread_in_%_of_r²SCAN's_distance": 0.2, "against_ZBL": "all stop the atoms farther apart"}}]}, "momentum_transfer_cross_section": {"about": "The classical scattering integral of 1 − cos θ over the impact area, at that energy in the centre-of-mass frame, by our own quadrature. A calculated curve counts only where it's positive, so the pair's attraction is left out. The nuclear stopping is the energy that the moving atom loses to one at rest, integrated over the impact area, and so is that area times half its loss in a head-on collision. It's for the elements' mean masses, and leaves out electronic stopping.", "values": [{"energy_eV": 100, "area_Å²": {"r²SCAN": 2.06, "LDA": 2.02, "PBE0": 2.05, "ωB97M-V": 2.06, "Hartree–Fock": 2.1, "MP2": 2.07, "CCSD(T)": 2.07, "ZBL": 1.93, "Kr–C": 2.21, "Molière": 2.61}, "formulas'_errors_in_%_of_r²SCAN's_area": {"ZBL": -5.9, "Kr–C": 7.5, "Molière": 26.8}, "nuclear_stopping": {"B on K": {"energy_in_the_laboratory_eV": 128, "eV_Å²": {"r²SCAN": 89.0, "ZBL": 83.8}}, "K on B": {"energy_in_the_laboratory_eV": 462, "eV_Å²": {"r²SCAN": 322.0, "ZBL": 303.0}}}}, {"energy_eV": 300, "area_Å²": {"r²SCAN": 1.04, "LDA": 1.03, "PBE0": 1.04, "ωB97M-V": 1.04, "Hartree–Fock": 1.06, "MP2": 1.04, "CCSD(T)": 1.05, "ZBL": 0.94, "Kr–C": 1.07, "Molière": 1.19}, "formulas'_errors_in_%_of_r²SCAN's_area": {"ZBL": -9.8, "Kr–C": 2.4, "Molière": 14.5}, "nuclear_stopping": {"B on K": {"energy_in_the_laboratory_eV": 383, "eV_Å²": {"r²SCAN": 135.0, "ZBL": 122.0}}, "K on B": {"energy_in_the_laboratory_eV": 1385, "eV_Å²": {"r²SCAN": 490.0, "ZBL": 442.0}}}}, {"energy_eV": 1000, "area_Å²": {"r²SCAN": 0.403, "LDA": 0.4, "PBE0": 0.403, "ωB97M-V": 0.403, "Hartree–Fock": 0.406, "MP2": 0.403, "CCSD(T)": 0.404, "ZBL": 0.374, "Kr–C": 0.416, "Molière": 0.424}, "formulas'_errors_in_%_of_r²SCAN's_area": {"ZBL": -7.2, "Kr–C": 3.1, "Molière": 5.2}, "nuclear_stopping": {"B on K": {"energy_in_the_laboratory_eV": 1276, "eV_Å²": {"r²SCAN": 175.0, "ZBL": 162.0}}, "K on B": {"energy_in_the_laboratory_eV": 4617, "eV_Å²": {"r²SCAN": 632.0, "ZBL": 586.0}}}}, {"energy_eV": 3000, "area_Å²": {"r²SCAN": 0.15, "LDA": 0.15, "PBE0": 0.15, "ωB97M-V": 0.15, "Hartree–Fock": 0.151, "MP2": 0.15, "CCSD(T)": 0.15, "ZBL": 0.138, "Kr–C": 0.148, "Molière": 0.144}, "formulas'_errors_in_%_of_r²SCAN's_area": {"ZBL": -8.3, "Kr–C": -1.2, "Molière": -4.2}, "nuclear_stopping": {"B on K": {"energy_in_the_laboratory_eV": 3829, "eV_Å²": {"r²SCAN": 195.0, "ZBL": 179.0}}, "K on B": {"energy_in_the_laboratory_eV": 13851, "eV_Å²": {"r²SCAN": 706.0, "ZBL": 647.0}}}}]}, "electronic_states": {"about": "In r²SCAN. The screening is the energy as a share of the bare nuclei's repulsion. The spin is the excess of electrons with one spin over those with the other, or 2S. Where S² is well over S(S + 1), the determinant mixes several spin states, and its spin needn't be the true ground state's. Other methods' spins are given where their lowest configuration's differs. A dipole is positive if the second atom's end is. The next configuration's energy is over the lowest's, and is given only where one that was run lies within 1 eV. It has to differ in its numbers of σ, π, δ or φ electrons, or of doubly filled orbitals.", "values": [{"distance_Å": 0.07, "screening": 0.622, "electrons": "12 σ, 10 π, 2 δ", "spin": 6, "S²": 12.0, "highest_filled_level_eV": -3.57, "dipole_D": 2.66, "next_configuration_eV": 0.74, "starts_tried": 20}, {"distance_Å": 0.1, "screening": 0.527, "electrons": "13 σ, 10 π, 1 δ", "spin": 4, "S²": 6.0, "highest_filled_level_eV": -3.42, "dipole_D": 2.64, "spin_in_other_methods": {"LDA": 2}, "next_configuration_eV": 0.71, "starts_tried": 22}, {"distance_Å": 0.125, "screening": 0.464, "electrons": "13 σ, 11 π", "spin": 2, "S²": 2.01, "highest_filled_level_eV": -3.38, "dipole_D": 2.15, "next_configuration_eV": 0.59, "starts_tried": 18}, {"distance_Å": 0.15, "screening": 0.414, "electrons": "13 σ, 11 π", "spin": 2, "S²": 2.0, "highest_filled_level_eV": -3.41, "dipole_D": 1.99, "starts_tried": 17}, {"distance_Å": 0.2, "screening": 0.335, "electrons": "13 σ, 11 π", "spin": 2, "S²": 2.0, "highest_filled_level_eV": -3.45, "dipole_D": 1.74, "spin_in_other_methods": {"LDA": 0}, "next_configuration_eV": 0.43, "starts_tried": 15}, {"distance_Å": 0.25, "screening": 0.271, "electrons": "12 σ, 12 π", "spin": 0, "S²": 0.0, "highest_filled_level_eV": -2.51, "dipole_D": -5.08, "spin_in_other_methods": {"Hartree–Fock": 2}, "next_configuration_eV": 0.52, "starts_tried": 10}, {"distance_Å": 0.3, "screening": 0.218, "electrons": "12 σ, 12 π", "spin": 0, "S²": 0.0, "highest_filled_level_eV": -2.96, "dipole_D": -4.88, "spin_in_other_methods": {"Hartree–Fock": 2}, "starts_tried": 10}, {"distance_Å": 0.35, "screening": 0.177, "electrons": "12 σ, 12 π", "spin": 0, "S²": 0.0, "highest_filled_level_eV": -3.18, "dipole_D": -4.7, "spin_in_other_methods": {"Hartree–Fock": 2}, "starts_tried": 10}, {"distance_Å": 0.4, "screening": 0.145, "electrons": "12 σ, 12 π", "spin": 0, "S²": 0.0, "highest_filled_level_eV": -3.25, "dipole_D": -4.54, "spin_in_other_methods": {"Hartree–Fock": 2}, "starts_tried": 10}, {"distance_Å": 0.45, "screening": 0.122, "electrons": "12 σ, 12 π", "spin": 0, "S²": 0.0, "highest_filled_level_eV": -3.23, "dipole_D": -4.39, "spin_in_other_methods": {"Hartree–Fock": 2}, "next_configuration_eV": 0.82, "starts_tried": 11}, {"distance_Å": 0.5, "screening": 0.104, "electrons": "12 σ, 12 π", "spin": 0, "S²": 0.0, "highest_filled_level_eV": -3.15, "dipole_D": -4.26, "spin_in_other_methods": {"Hartree–Fock": 2}, "next_configuration_eV": 0.03, "starts_tried": 13}, {"distance_Å": 0.6, "screening": 0.0792, "electrons": "14 σ, 10 π", "spin": 2, "S²": 2.01, "highest_filled_level_eV": -3.98, "dipole_D": 2.49, "next_configuration_eV": 0.19, "starts_tried": 11}, {"distance_Å": 0.7, "screening": 0.0591, "electrons": "14 σ, 10 π", "spin": 2, "S²": 2.01, "highest_filled_level_eV": -4.84, "dipole_D": 2.9, "starts_tried": 11}, {"distance_Å": 0.8, "screening": 0.0424, "electrons": "14 σ, 10 π", "spin": 2, "S²": 2.01, "highest_filled_level_eV": -4.76, "dipole_D": 3.42, "starts_tried": 9}, {"distance_Å": 0.9, "screening": 0.0297, "electrons": "14 σ, 10 π", "spin": 2, "S²": 2.01, "highest_filled_level_eV": -4.56, "dipole_D": 4.13, "starts_tried": 10}, {"distance_Å": 1.0, "screening": 0.0208, "electrons": "14 σ, 10 π", "spin": 2, "S²": 2.02, "highest_filled_level_eV": -4.53, "dipole_D": 4.88, "starts_tried": 11}, {"distance_Å": 1.1, "screening": 0.0147, "electrons": "14 σ, 10 π", "spin": 2, "S²": 2.02, "highest_filled_level_eV": -4.31, "dipole_D": 5.58, "starts_tried": 13}, {"distance_Å": 1.2, "screening": 0.0106, "electrons": "14 σ, 10 π", "spin": 2, "S²": 2.02, "highest_filled_level_eV": -4.16, "dipole_D": 6.15, "starts_tried": 13}, {"distance_Å": 1.3, "screening": 0.00786, "electrons": "14 σ, 10 π", "spin": 2, "S²": 2.03, "highest_filled_level_eV": -4.12, "dipole_D": 6.55, "starts_tried": 13}, {"distance_Å": 1.4, "screening": 0.00591, "electrons": "14 σ, 10 π", "spin": 2, "S²": 2.03, "highest_filled_level_eV": -4.11, "dipole_D": 6.76, "starts_tried": 13}, {"distance_Å": 1.5, "screening": 0.00442, "electrons": "14 σ, 10 π", "spin": 2, "S²": 2.04, "highest_filled_level_eV": -3.87, "dipole_D": 6.83, "starts_tried": 14}, {"distance_Å": 1.6, "screening": 0.00322, "electrons": "14 σ, 10 π", "spin": 2, "S²": 2.04, "highest_filled_level_eV": -3.64, "dipole_D": 6.84, "starts_tried": 13}, {"distance_Å": 1.8, "screening": 0.00133, "electrons": "14 σ, 10 π", "spin": 2, "S²": 2.03, "highest_filled_level_eV": -3.29, "dipole_D": 6.89, "starts_tried": 12}, {"distance_Å": 2.0, "screening": -7.68e-05, "electrons": "14 σ, 10 π", "spin": 2, "S²": 2.02, "highest_filled_level_eV": -3.03, "dipole_D": 7.12, "next_configuration_eV": 0.98, "starts_tried": 12}, {"distance_Å": 2.2, "screening": -0.00104, "electrons": "14 σ, 10 π", "spin": 2, "S²": 2.01, "highest_filled_level_eV": -2.84, "dipole_D": 7.59, "next_configuration_eV": 0.48, "starts_tried": 12}]}, "convergence_with_the_basis": [{"distance_Å": 0.15, "r²SCAN_eV": {"double_zeta": 3780.3, "triple_zeta": 3771.9, "quadruple_zeta": 3770.3}, "triple_over_quadruple_in_%": 0.0}, {"distance_Å": 0.5, "r²SCAN_eV": {"double_zeta": 288.5, "triple_zeta": 285.1, "quadruple_zeta": 285.0}, "triple_over_quadruple_in_%": 0.0}, {"distance_Å": 1.0, "r²SCAN_eV": {"double_zeta": 29.21, "triple_zeta": 28.4, "quadruple_zeta": 28.33}, "triple_over_quadruple_in_%": 0.2}, {"distance_Å": 1.6, "r²SCAN_eV": {"double_zeta": 2.903, "triple_zeta": 2.757, "quadruple_zeta": 2.742}, "triple_over_quadruple_in_%": 0.5}], "against_VASP": {"about": "How close VASP's PAW files can come. These are other runs than those above: r²SCAN without spin and with Fermi smearing of 0.3 eV, for the pair and its atoms, so that both codes treat spin and occupations alike. The values are free energies. VASP had its PBE-made files, a cubic box of 11 Å and the stated cutoff. Its error is against PySCF with all electrons, and includes those of its frozen cores, its overlapping spheres, its cutoff and its box, and that of PySCF's basis. The box's reached 3.5% in tests with Cs, at 3 eV. VASP's error is given as a percentage only where the all-electron repulsion is over 3 eV. A null is a run that didn't converge or finish, as VASP's may not where its spheres overlap far.", "values": [{"distance_Å": 0.5, "all_electrons_eV": 284.9, "VASP_eV": {"B and K_pv at 400 eV": 241.5, "B and K_sv at 400 eV": 271.8, "B_h_GW and K_sv_GW at 900 eV": 291.2}, "error_in_%": {"B and K_pv at 400 eV": -15.2, "B and K_sv at 400 eV": -4.6, "B_h_GW and K_sv_GW at 900 eV": 2.2}}, {"distance_Å": 0.6, "all_electrons_eV": 181.1, "VASP_eV": {"B and K_pv at 400 eV": 157.1, "B and K_sv at 400 eV": 163.9, "B_h_GW and K_sv_GW at 900 eV": 186.6}, "error_in_%": {"B and K_pv at 400 eV": -13.3, "B and K_sv at 400 eV": -9.5, "B_h_GW and K_sv_GW at 900 eV": 3.1}}, {"distance_Å": 0.7, "all_electrons_eV": 116.4, "VASP_eV": {"B and K_pv at 400 eV": 103.0, "B and K_sv at 400 eV": 102.4, "B_h_GW and K_sv_GW at 900 eV": 119.2}, "error_in_%": {"B and K_pv at 400 eV": -11.5, "B and K_sv at 400 eV": -12.1, "B_h_GW and K_sv_GW at 900 eV": 2.4}}, {"distance_Å": 0.8, "all_electrons_eV": 73.27, "VASP_eV": {"B and K_pv at 400 eV": 67.78, "B and K_sv at 400 eV": 66.91, "B_h_GW and K_sv_GW at 900 eV": 74.75}, "error_in_%": {"B and K_pv at 400 eV": -7.5, "B and K_sv at 400 eV": -8.7, "B_h_GW and K_sv_GW at 900 eV": 2.0}}, {"distance_Å": 0.9, "all_electrons_eV": 45.86, "VASP_eV": {"B and K_pv at 400 eV": 44.71, "B and K_sv at 400 eV": 44.14, "B_h_GW and K_sv_GW at 900 eV": 46.6}, "error_in_%": {"B and K_pv at 400 eV": -2.5, "B and K_sv at 400 eV": -3.8, "B_h_GW and K_sv_GW at 900 eV": 1.6}}, {"distance_Å": 1.0, "all_electrons_eV": 29.08, "VASP_eV": {"B and K_pv at 400 eV": 29.73, "B and K_sv at 400 eV": 28.89, "B_h_GW and K_sv_GW at 900 eV": 29.46}, "error_in_%": {"B and K_pv at 400 eV": 2.2, "B and K_sv at 400 eV": -0.7, "B_h_GW and K_sv_GW at 900 eV": 1.3}}, {"distance_Å": 1.1, "all_electrons_eV": 18.94, "VASP_eV": {"B and K_pv at 400 eV": 20.11, "B and K_sv at 400 eV": 19.05, "B_h_GW and K_sv_GW at 900 eV": 19.14}, "error_in_%": {"B and K_pv at 400 eV": 6.1, "B and K_sv at 400 eV": 0.6, "B_h_GW and K_sv_GW at 900 eV": 1.1}}, {"distance_Å": 1.2, "all_electrons_eV": 12.78, "VASP_eV": {"B and K_pv at 400 eV": 13.96, "B and K_sv at 400 eV": 12.93, "B_h_GW and K_sv_GW at 900 eV": 12.89}, "error_in_%": {"B and K_pv at 400 eV": 9.2, "B and K_sv at 400 eV": 1.2, "B_h_GW and K_sv_GW at 900 eV": 0.8}}, {"distance_Å": 1.3, "all_electrons_eV": 8.952, "VASP_eV": {"B and K_pv at 400 eV": 9.996, "B and K_sv at 400 eV": 9.119, "B_h_GW and K_sv_GW at 900 eV": 9.016}, "error_in_%": {"B and K_pv at 400 eV": 11.7, "B and K_sv at 400 eV": 1.9, "B_h_GW and K_sv_GW at 900 eV": 0.7}}, {"distance_Å": 1.4, "all_electrons_eV": 6.443, "VASP_eV": {"B and K_pv at 400 eV": 7.339, "B and K_sv at 400 eV": 6.616, "B_h_GW and K_sv_GW at 900 eV": 6.493}, "error_in_%": {"B and K_pv at 400 eV": 13.9, "B and K_sv at 400 eV": 2.7, "B_h_GW and K_sv_GW at 900 eV": 0.8}}, {"distance_Å": 1.5, "all_electrons_eV": 4.69, "VASP_eV": {"B and K_pv at 400 eV": 5.445, "B and K_sv at 400 eV": 4.852, "B_h_GW and K_sv_GW at 900 eV": 4.735}, "error_in_%": {"B and K_pv at 400 eV": 16.1, "B and K_sv at 400 eV": 3.5, "B_h_GW and K_sv_GW at 900 eV": 1.0}}, {"distance_Å": 1.6, "all_electrons_eV": 3.39, "VASP_eV": {"B and K_pv at 400 eV": 4.007, "B and K_sv at 400 eV": 3.531, "B_h_GW and K_sv_GW at 900 eV": 3.433}, "error_in_%": {"B and K_pv at 400 eV": 18.2, "B and K_sv at 400 eV": 4.2, "B_h_GW and K_sv_GW at 900 eV": 1.3}}, {"distance_Å": 1.8, "all_electrons_eV": 1.598, "VASP_eV": {"B and K_pv at 400 eV": 1.976, "B and K_sv at 400 eV": 1.701, "B_h_GW and K_sv_GW at 900 eV": 1.64}}]}, "run_times": ["a free atom's levels in PySCF, in r²SCAN and then Hartree–Fock, to choose its frozen core, 2 runs (1 atoms): 2 to 3 s each on 16 vCPUs (AMD EPYC).", "all-electron runs of a free atom in PySCF: a search of its configurations in r²SCAN, and then LDA, PBE0, ωB97M-V, Hartree–Fock, MP2 and CCSD(T), 2 runs (1 atoms): 6 to 16 s each on 16 vCPUs (AMD EPYC).", "all-electron runs of the pair at each distance in PySCF: a search of its configurations in r²SCAN, and then LDA, PBE0, ωB97M-V, Hartree–Fock, MP2 and CCSD(T) (2 atoms): 1,175 s on 16 vCPUs (AMD EPYC).", "a search of the pair's configurations, in all-electron Hartree–Fock in PySCF (2 atoms): 106 s on 16 vCPUs (AMD EPYC).", "all-electron r²SCAN single points without spin in PySCF, of the pair and its atoms (2 atoms): 27 s on 16 vCPUs (AMD EPYC)."]}